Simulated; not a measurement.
{"formula": "TiNiPdCu", "space_group": "I-4m2", "property": "electric field gradients and quadrupole couplings", "method": {"name": "r²SCAN", "program": "our DFT code", "known_error": "In our tests on 74 crystals, 83 quadrupole couplings of various elements lay typically 10% from the measured ones, and within 25% four times in five, though small ones can be far off."}, "notes": ["The gradients are for atoms at rest. Vzz is the tensor's principal value of largest size. A coupling is the size of eQVzz/h, for the isotope's tabulated quadrupole moment Q (Stone, IAEA, INDC(NDS)-0833, 2021).", "The gradient at Pd is what is left of large parts that cancel. In our repeats of gradients over 0.3 × 10²¹ V/m² that passed our other checks, our DFT code's and VASP's sizes differed by over a quarter at 3 of 36 sites of Pd and 12 of 55 of Pt.", "The gradient at Ni is less sure than the known error says. In our repeats of gradients over 0.3 × 10²¹ V/m² that passed our other checks, our DFT code's and VASP's sizes differed by over a quarter at 17 of 48 sites of Ni and 12 of 44 of Ir, against 4% of all others."], "caution": "Some of these results are doubtful; see the notes after them.", "structure": {"cell": {"a": 3.758, "c": 7.338}, "sites": [["Ti", "2a", 0, 0, 0], ["Ni", "2c", 0, 0.5, 0.25], ["Pd", "2d", 0, 0.5, 0.75], ["Cu", "2b", 0, 0, 0.5]], "relaxed_in": "r²SCAN", "starting_structure": "a calculated one from the Alexandria database"}, "values": {"sites": {"Ti": {"Vzz_1e21_V_per_m2": -0.87, "asymmetry": 0.0, "isotope": "49Ti", "quadrupole_coupling_size_MHz": 5.22, "highest_NQR_line_MHz": 1.12}, "Ni": {"Vzz_1e21_V_per_m2": 1.42, "asymmetry": 0.0, "isotope": "61Ni", "quadrupole_coupling_size_MHz": 5.56, "highest_NQR_line_MHz": 2.78}, "Pd": {"Vzz_1e21_V_per_m2": 2.24, "asymmetry": 0.0, "isotope": "105Pd", "quadrupole_coupling_size_MHz": 35.7, "highest_NQR_line_MHz": 10.7}, "Cu": {"Vzz_1e21_V_per_m2": -4.49, "asymmetry": 0.0, "Vzz_axis": "along c", "isotope": "63Cu", "quadrupole_coupling_size_MHz": 23.9, "highest_NQR_line_MHz": 11.9}}}, "ground_state": {"method": "r²SCAN", "program": "our DFT code", "energy_above_hull_meV_per_atom": 35, "magnetic_order": "none"}, "notes_on_the_results": {"notes": ["By Löwdin's projections, Cu's d orbitals hold 9.70 electrons, and dxy + dx²−y² − (dxz + dyz)/2 − dz² is −0.04, with z along the axis of Vzz. These counts move charge from anions to cations, so they compare only between sites with like neighbours, and to about 0.03 electron. A positive imbalance makes Vzz more positive, but uneven p orbitals, which aren't counted, often outweigh it.", "At Ti, Ni and Pd, a coarser mesh of k-points may change the gradient by up to a quarter, or by 0.04 × 10²¹ V/m² where it is small."]}, "run_times": {"this_property": ["Our DFT code, r²SCAN single point with electric field gradients (4 atoms, 21,296 k-points): 35 s on 16 vCPUs (AMD EPYC).", "Our DFT code, r²SCAN single point with electric field gradients (4 atoms, 7,776 k-points): 56 s on 4 vCPUs (AMD EPYC).", "Our DFT code, r²SCAN single point (4 atoms, 3,888 k-points): 37 s on 4 vCPUs (AMD EPYC).", "Together these used 16 vCPU-minutes."]}}